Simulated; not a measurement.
{"formula": "K2LaAcTe4", "space_group": "P2/m", "property": "refractive index and optical absorption", "method": {"name": "r²SCAN with spin–orbit coupling, by independent particles, with the shift that would give HSE06's gap without the coupling, and without excitons, local fields or phonons", "program": "dft", "known_error": "In our tests it missed 15 measured gaps of compounds of Tl, Pb or Bi by 0.4 eV on average, mostly too low, and eight refractive indices were 4% too high."}, "notes": ["Each transition is smeared by 0.1 eV, which limits how well an onset is placed.", "r²SCAN misplaces the f levels of La, so the transitions from or to them are unreliable.", "The onsets share the error of HSE06's gap. In our tests on 150 semiconductors to which it gave 1 to 4 eV, HSE06 missed the measured gap by 0.3 eV on average, and was up to about 1 eV too narrow in ionic ones.", "The remaining notes are on the crystal's structure and ground state.", "The gap in r²SCAN+rVV10 is typically 20 to 30% too narrow, by our tests.", "With spin–orbit coupling a gap in r²SCAN+rVV10 is usually too narrow, so it needn't be nearer the real one than the gap without."], "values": {"refractive_index_at_long_wavelengths": 2.4, "electronic_permittivity": 5.76, "refractive_index_at_589_nm": 2.68, "refractive_index_at_589_nm_by_polarisation": {"perpendicular to the ab plane": 2.52, "along b": 2.76, "along a": 2.76}, "birefringence_at_long_wavelengths": 0.144, "birefringence_at_589_nm": 0.247, "abbe_number": null, "onset_of_direct_absorption_at_1_per_μm_eV": 2.5, "onset_above_band_gap_eV": 0.44, "onset_of_direct_absorption_at_10_per_μm_eV": 2.75, "direct_absorption_at_589_nm_per_μm": 0, "efficiency_of_an_ideal_solar_cell_0.5_μm_thick_by_direct_absorption_percent": 10.4}, "structure": {"cell": {"a": 8.235, "b": 4.753, "c": 8.541, "beta": 108.74}, "sites": [["K", "1a", 0, 0, 0], ["K", "1e", 0.5, 0.5, 0], ["La", "1f", 0, 0.5, 0.5], ["Ac", "1g", 0.5, 0, 0.5], ["Te", "2m", 0.2343, 0, 0.7221], ["Te", "2n", 0.2513, 0.5, 0.2738]], "relaxed_in": "r²SCAN+rVV10", "starting_structure": "a calculated one from the Alexandria database"}, "ground_state": {"method": "r²SCAN+rVV10", "program": "dft", "energy_above_hull_meV_per_atom": 3, "magnetic_order": "none"}, "notes_on_the_results": {"notes": ["Every transition is moved up by 0.27 eV, which without the coupling would make the least direct gap 2.35 eV, as in HSE06. The coupling narrows r²SCAN's least direct gap by 0.27 eV, to 1.80 eV, which the shift makes 2.08 eV. It narrows r²SCAN's band gap by 0.27 eV, and the same change turns the 2.33 eV in HSE06 into 2.06 eV.", "Direct absorption that is under 1 per μm, but can still matter in a thick piece, begins at the least direct gap of 2.08 eV.", "The polarisations' onsets lie close together: their spread, from where one reaches 1 per μm to where all do, is 0.03 eV.", "Up to 9 eV, the mean ε₂, smoothed by 0.1 eV, has peaks of 6.1 at 3.4 eV and 8.3 at 5.6 eV.", "The mean index rises by 0.4451 from 656 to 486 nm, for an Abbe number of 3.8, which doesn't count, since the crystal absorbs at or near those wavelengths.", "Sunlight (AM1.5G) offers 13.3 mA/cm² above the band gap of 2.06 eV, of which a film 500 nm thick on a mirror, with no reflection at its front, absorbs 6.5. With only the radiative loss of a perfect absorber with that gap, a film's efficiency would be 10.4%.", "Without the coupling, by the same functional and shift, absorption would reach 1 per μm at 2.73 eV, which is 0.40 eV above its band gap of 2.33 eV; the index at 589 nm would be 2.65; a film's efficiency would be 7.3%."]}, "run_times": {"this_property": ["r²SCAN single point, 2 runs (8 atoms): 15 s (32 k-points) and 32 s (120 k-points) on 4 vCPUs (Intel Xeon).", "r²SCAN single point with band energies (8 atoms, 32 k-points, bands at 88 k-points): 19 s on 16 vCPUs (Intel Xeon).", "r²SCAN single point with band energies (8 atoms, 32 k-points, bands at 19 k-points): 29 s on 4 vCPUs (Intel Xeon).", "HSE06 single point with band energies (8 atoms, 45 k-points, bands at 6 k-points): 27 s on 32 vCPUs (Intel Xeon).", "r²SCAN+SOC single point with band energies (8 atoms, 32 k-points, with a search for the band edges over many further k-points): 2.0 min on 16 vCPUs (AMD EPYC).", "r²SCAN+SOC single point with independent-particle optics (8 atoms, 45 k-points, 1,215-point k-mesh for the optics, 156 empty bands): 45 min on 32 vCPUs (Intel Xeon).", "r²SCAN single point with independent-particle optics (8 atoms, 45 k-points, 1,215-point k-mesh for the optics, 78 empty bands): 84 s on 16 vCPUs (AMD EPYC).", "r²SCAN single point with independent-particle optics (8 atoms, 54 k-points, 78 empty bands, k·p interpolation between the k-points): 23 min on 4 vCPUs (Intel Xeon).", "Together these used 27 vCPU-hours."]}}